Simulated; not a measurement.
{"formula": "BaRh4As12", "space_group": "Im-3", "property": "plasma frequency and Fermi velocity", "method": {"name": "r²SCAN", "program": "The DFT code and BoltzTraP2 26.3.1", "known_error": "In our tests on 28 metals, its plasma frequencies missed the measured ones by 13% in the median and were mostly too high, most of all in the magnets Fe and FeSn, at 1.7 and 2.6 times the measured."}, "notes": ["BoltzTraP2 interpolated the bands from 273 irreducible k-points. The sums over the Fermi surface are at 300 K, without spin–orbit coupling. The plasma frequency is Drude's, unscreened. All electrons are taken to have one mean free path λ, which isn't calculated. Correlations that make electrons heavier are left out."], "structure": {"cell": {"a": 8.627}, "sites": [["Ba", "2a", 0, 0, 0], ["Rh", "8c", 0.25, 0.25, 0.25], ["As", "24g", 0, 0.1495, 0.3536]], "relaxed_in": "r²SCAN", "starting_structure": "a calculated one from the Alexandria database"}, "values": {"plasma_frequency_eV": 2.28, "rms_fermi_velocity_1e5_m_per_s": 2.88, "resistivity_times_mean_free_path_1e-16_ohm_m2": 30.1}, "ground_state": {"method": "r²SCAN", "program": "dft", "energy_above_hull_meV_per_atom": 39, "magnetic_order": "none"}, "notes_on_the_results": {"notes": ["On their own k-mesh, these sums have 0.45 states per eV and atom at the Fermi level."]}, "run_times": {"this_property": ["r²SCAN single point with band energies, 7 runs (17 atoms, 6×6×6 k-mesh): from 11 s (bands at 23 k-points) to 37 s (bands at 320 k-points) on 16 vCPUs, summing to 2.8 min.", "BoltzTraP2, band interpolation and Boltzmann transport, 4 runs (17 atoms, 7 bands): from 3 s (23 irreducible k-points) to 3 s (273 irreducible k-points) on 4 vCPUs (AMD EPYC), summing to 12 s.", "Together these used 46 vCPU-minutes."]}}